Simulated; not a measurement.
{"formula": "Hf4Ru7Ge6", "space_group": "Im-3m", "property": "relaxed structure and formation energy", "method": {"name": "r²SCAN", "program": "dft", "known_error": "On alloys and other crystals with few anions or none in our tests, it missed measured formation enthalpies by 0.05 eV per atom and volumes by 1.5% on average. Its competing phases and elements may have used any of our builds. Put on one zero, their energies agreed within 0.13 meV per atom in nine of ten, but about one magnetic run in fifty ended in another state."}, "notes": ["A learned potential took the relaxation's first steps, and DFT finished it. No distortion of lower symmetry was looked for, except any that an order of spins or orbitals brings, so the crystal may be unstable against one.", "The values with spin–orbit coupling rest on a further run, with no atom moved. All the others leave it out.", "The hull is built from a list of measured and predicted phases of these elements, in the same method. Most of those were relaxed by a learned potential and then loosely by DFT, which in a few left the potential's cell as it was.", "In our tests the cohesive energies of 22 transition metals missed by 0.4 eV per atom on average, and a compound carries its elements' errors in proportion.", "A label such as Ru1 counts that element's sites, in the structure's order.", "The formation energy is relative to hcp Hf, hcp Ru and diamond Ge.", "Our list of phases has no other structure of this formula, so none was compared."], "caution": "Some of these results are doubtful; see the notes after them.", "values": {"formation_energy_eV_per_atom": -0.65, "energy_above_hull_meV_per_atom": 22, "cohesive_energy_eV_per_atom": 6.11, "band_gap_eV": 0.0, "states_at_fermi_level_per_eV_per_atom": 0.13, "unenhanced_sommerfeld_coefficient_mJ_per_K2_per_mol_of_atoms": 0.31, "density_g_per_cm3": 11.59, "volume_Å3_per_atom": 15.66, "magnetic_order": "none", "formation_energy_with_spin_orbit_eV_per_atom": -0.65, "band_gap_with_spin_orbit_eV": 0.0, "states_at_fermi_level_with_spin_orbit_per_eV_per_atom": 0.13, "dimensions_of_bonding": 3, "is_polar": false, "nearest_neighbours_Å": {"Ru–Ge": 2.5, "Hf–Ru": 2.87}, "neighbours": {"Hf": "8 Ru (6 at 2.87 and 2 at 3.51 Å) and 6 Ge at 2.90 Å", "Ru1": "6 Ge at 2.50 Å and 8 Hf at 3.51 Å", "Ru2": "4 Ge at 2.55 Å, 4 Hf at 2.87 Å and 4 Ru at 2.87 Å [cuboctahedron]", "Ge": "5 Ru (1 at 2.50 and 4 at 2.55 Å) and 4 Hf at 2.90 Å"}, "shortest_distances_of_other_pairs_Å": {"Ge–Ge": 3.11}, "lowest_mixture_of_other_formulas": [{"formula": "HfRuGe", "space_group": "Ima2", "share_of_atoms": 0.412, "formation_energy_eV_per_atom": -0.815, "structure_is_by_analogy": true}, {"formula": "Ru2HfGe", "space_group": "Fm-3m", "share_of_atoms": 0.392, "formation_energy_eV_per_atom": -0.694, "structure_is_from": "the Materials Project"}, {"formula": "Ru2Ge3", "space_group": "Pbcn", "share_of_atoms": 0.196, "formation_energy_eV_per_atom": -0.326, "structure_is_from": "the Materials Project"}], "energy_above_that_mixture_meV_per_atom": 22}, "structure": {"cell": {"a": 8.104}, "sites": [["Hf", "8c", 0.25, 0.25, 0.25], ["Ru", "2a", 0, 0, 0], ["Ru", "12d", 0.25, 0, 0.5], ["Ge", "12e", 0.3082, 0, 0]], "relaxed_in": "r²SCAN", "before_relaxation": {"source": "a calculated one from the Alexandria database", "space_group": "Im-3m", "cell": {"a": 8.156}, "sites": [["Hf", "8c", 0.25, 0.25, 0.25], ["Ru", "2a", 0, 0, 0], ["Ru", "12d", 0.25, 0, 0.5], ["Ge", "12e", 0.3075, 0, 0]]}}, "notes_on_the_results": {"notes": ["The states at the Fermi level are averaged over about 0.1 eV. Its bands overlap so little that this average may be what gives it most of them, so they and the Sommerfeld coefficient are only rough.", "No lower state came from starting with parallel spins.", "Any gap is under 0.05 eV, as the valence and conduction bands touch or nearly do.", "With spin–orbit coupling any gap is at most 0.03 eV.", "Its bands, in r²SCAN, touch or overlap only slightly, and that functional can close a real gap."]}, "run_times": {"relaxation_and_ground_state": ["The learned potential PET-MAD, first guess at the structure, which DFT may not use (17 atoms): 11 s on 4 vCPUs (Intel Xeon).", "r²SCAN single point, 5 runs (17 atoms): from 14 s (5×5×5 k-mesh, light settings) to 29 s (32 k-points, spin-polarised) on 4 vCPUs (Intel Xeon), summing to 1.9 min.", "r²SCAN relaxation (17 atoms, 6×6×6 k-mesh, 4 steps): 6 s on 16 vCPUs (Intel Xeon).", "r²SCAN single point with band energies, 2 runs (17 atoms, 6×6×6 k-mesh): 18 s (bands at 51 k-points) and 21 s (bands at 134 k-points) on 16 vCPUs (Intel Xeon).", "r²SCAN single point with band energies, 2 runs (17 atoms, 6×6×6 k-mesh): 30 s (bands at 24 k-points) and 31 s (bands at 19 k-points) on 4 vCPUs (Intel Xeon).", "r²SCAN single point with density of states (17 atoms, 4×4×4 k-mesh, 8×8×8 k-mesh for the density of states): 34 s on 4 vCPUs (Intel Xeon).", "r²SCAN+SOC single point with density of states (17 atoms, 4×4×4 k-mesh, 8×8×8 k-mesh for the density of states): 2.6 min on 16 vCPUs (Intel Xeon).", "r²SCAN+SOC single point with band energies (17 atoms, 4×4×4 k-mesh, bands at 7 k-points): 28 s on 16 vCPUs (Intel Xeon).", "Together these used 76 vCPU-minutes."]}}